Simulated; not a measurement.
{"film": "amorphous In–Ga–Zn oxide (In:Ga:Zn = 2:1:1)", "defect": "an oxygen vacancy", "method": "Plane-wave PAW DFT in VASP 6.6.1, with the potentials In_d, Ga_d_GW, Zn, O and H, at 450 eV, in a periodic amorphous cell of about 72 metal atoms, made self-consistent at the one k-point (¼, ¼, ¼). Each run begins with a rough one in PBEsol, which in a charged cell gives a BRMIX warning, as it starts from neutral atoms. Every run is a single point at a structure that r²SCAN relaxed in our DFT code, in a cell that a learned potential had quenched. A defect's structure is a minimum from a search about one site. It needn't be the lowest there, nor its charge the stable one. The cell has one defect for about 100 O, and a uniform background cancels any charge. Its O are matched to the perfect film's by the least movement, which also names any vacant site, and a distance from the defect is from the nearest of that site and its H. r²SCAN and LAK are meta-GGAs, and HSE06 is a screened hybrid. A quadrupole coupling, as NMR sees it, is C_Q = eQV_zz/h, where V_zz is the largest principal value in size of the electric field gradient at the nucleus, with the atoms at rest and no spin. η is that tensor's asymmetry, from 0 to 1, and near 1 the sign of C_Q means little. Q is 2.85783 for ²H, −25.58 for ¹⁷O, 772 for ¹¹⁵In, 107 for ⁷¹Ga and 122 for ⁶⁷Zn, in mb (Pyykkö, Mol. Phys. 116, 1328, 2018), the last good to 8%. The cores are frozen, so their polarisation is left out. The atoms described are any H, any hydroxyl's O, the nearest metal to any H on metal and, where electrons are trapped, the nearby metal or pair of metals whose spheres gain most s electrons in r²SCAN. Beside an H, those must also match the metals that hold the electrons in our DFT code. If that leaves no O or no metal, the most changed one is added, which is that within 4 Å whose 1s level the defect moves most, up or down. In, Ga and Zn count as bonded to O within 2.65, 2.35 and 2.5 Å, and to H within 2.45, 2.2 and 2.25, and H to O within 1.3.", "film's_making": "The film is modelled by 8 cubic, periodic and stoichiometric cells of 171 atoms, with no surface and no hydrogen of their own. A learned potential cooled each from a melt, at 10 K/ps from 1,900 to 700 K, at no pressure. r²SCAN relaxed the cells to zero pressure, though a cube keeps a shear stress of about 1 GPa, and aged them: it put a vacancy (neutral, and +2) or a proton at each O, or a hydride beside each metal atom, relaxed, undid that and relaxed again, and kept any form that was over 0.04 eV lower with no O–O or metal–metal bond. A wider search can still find lower ones. A sputtered or ALD film isn't made so, and its structure may differ.", "known_errors": "Against PySCF's r²SCAN with all electrons in 11 small molecules, the gradients at In, Ga and Zn were on average 10 to 12% too small with the usual potentials, and 2 to 4% with semicore ones, which free the next s and p shells. With either they were about 4% too small at O, and 3% too large at H. In four cells of amorphous InGaZnO₄, semicore potentials raised In's by 10%, Ga's by 9% and Zn's by 4%. No value here is corrected for that. In five defects' cells with the usual potentials, a cutoff of 600 eV or four k-points moved an element's in r²SCAN by under 1% on average. No larger cell was tried, and no second code has repeated a film.", "lab_check": "Against seven measured couplings of Zn, Ga and O in crystalline oxides and hydroxides, r²SCAN's median miss was 20%, which misses our bar of 15%, LAK's 20% and HSE06's 18%. r²SCAN's were 20 to 26% too small at three Ga, 43% at the one Zn, and up to 17% too large at three O. With semicore potentials, which we tried afterwards, its median miss was 18%. We found none at In or H, or in a film.", "series": "Quadrupole couplings: oxygen vacancies in amorphous In–Ga–Zn oxide (In:Ga:Zn = 2:1:1)", "cell": {"name": "cell 3, site 115", "atoms_with_no_defect": "In36 Ga18 Zn18 O99", "side_Å": 13.0, "film's_density_g/cm³": 6.1}, "charge": "0", "metals_about_the_vacant_site_in_the_perfect_film": "In3Zn", "atoms_within_4_Å_of_the_defect_or_described_below,_by_their_numbers_in_this_cell,_xyz_in_Å": "the vacant site: 0.00 0.00 0.00; Zn 58: -1.64 0.35 0.02; In 13: -0.48 -1.84 0.93; In 3: 0.58 -0.97 -1.80; O 164: -1.23 2.20 0.39; In 29: 0.78 2.21 1.01; O 103: 2.49 -0.88 -0.89; O 153: -2.13 -0.69 1.82; O 111: 0.30 -2.89 -0.68; O 89: 1.04 -1.74 2.29; O 156: -0.24 0.45 -3.05; O 92: 2.57 1.16 1.56; O 154: 1.18 2.84 -1.08; O 131: 0.22 1.41 3.00; O 87: -3.38 0.42 -0.87; In 20: -0.21 2.42 -2.55; Zn 54: -1.35 0.16 3.32; Zn 65: 1.99 0.18 3.23; In 0: 3.82 -0.07 0.44; O 150: -0.78 -2.29 -3.04; O 100: -2.07 -3.35 0.63", "about_this_form": ["In r²SCAN this form's highest filled level lies 0.3 to 0.7 eV under the conduction edge. "], "nuclei": [{"nucleus": "¹⁷O of atom 89", "is": "the most changed O within 4 Å", "neighbours_(and_how_many_O_each_metal_has)": "Zn at 1.95 Å (4 O), Zn at 2.01 Å (4 O), In at 2.04 Å (4 O), Zn at 2.34 Å (5 O)", "from_the_defect_Å": 3.06, "in_the_perfect_film": "Zn at 2.00 Å (4 O), Zn at 2.05 Å (4 O), In at 2.06 Å (5 O), Zn at 2.11 Å (4 O)", "moved_from_there_Å": 0.29, "in_the_perfect_film_in_r²SCAN": {"C_Q_MHz": 2.6, "η": 0.96}, "C_Q_MHz": {"r²SCAN": -2.34, "LAK": -2.08, "HSE06": -2.54}, "η": {"r²SCAN": 0.49, "LAK": 0.57, "HSE06": 0.42}}, {"nucleus": "¹¹⁵In of atom 13", "is": "a metal with a share of the trapped electrons", "neighbours": "O at 2.04, 2.08, 2.20 and 2.22 Å; nearest metal Zn at 2.64 Å", "from_the_defect_Å": 2.11, "in_the_perfect_film": "O at 2.05, 2.06, 2.16, 2.17 and 2.26 Å; nearest metal Zn at 2.97 Å", "moved_from_there_Å": 0.25, "s_electrons_gained_in_r²SCAN": 0.06, "in_the_perfect_film_in_r²SCAN": {"C_Q_MHz": 186, "η": 0.81}, "C_Q_MHz": {"r²SCAN": 211, "LAK": 199, "HSE06": 217}, "η": {"r²SCAN": 0.16, "LAK": 0.19, "HSE06": 0.19}}, {"nucleus": "⁶⁷Zn of atom 58", "is": "a metal with a share of the trapped electrons", "neighbours": "O at 1.93, 1.95 and 2.13 Å; nearest metal In at 2.64 Å", "from_the_defect_Å": 1.68, "in_the_perfect_film": "O at 1.92, 1.93, 1.97 and 2.01 Å; nearest metal In at 2.97 Å", "moved_from_there_Å": 0.41, "s_electrons_gained_in_r²SCAN": 0.05, "in_the_perfect_film_in_r²SCAN": {"C_Q_MHz": 26.5, "η": 0.12}, "C_Q_MHz": {"r²SCAN": 18.8, "LAK": 19.3, "HSE06": 19.4}, "η": {"r²SCAN": 0.16, "LAK": 0.18, "HSE06": 0.18}}], "other_atoms_within_4_Å": {"columns": "the atom (and its neighbours), its distance from the defect in Å, C_Q in MHz in the perfect film in r²SCAN, the same here in r²SCAN, LAK and HSE06, and η here in r²SCAN", "rows": ["In 3 (5 O, was 6 O) 2.13 -212 -219 -212 -227 0.37", "O 164 (In2Zn) 2.55 1.87 4.93 4.54 5.17 0.34", "In 29 (5 O, was 6 O) 2.55 166 262 258 277 0.68", "O 103 (In3) 2.78 6.00 6.15 5.69 6.43 0.41", "O 153 (In2Zn2) 2.89 0.74 1.68 1.49 1.71 0.55", "O 111 (In3Ga) 2.99 3.22 -2.76 -2.57 -2.73 0.87", "O 156 (In3) 3.09 4.21 4.67 4.25 4.98 0.22", "O 92 (In3Zn) 3.22 2.43 2.57 2.34 2.75 0.85", "O 154 (In3Zn) 3.26 -2.83 -3.32 -3.14 -3.51 0.71", "O 131 (InGaZn2) 3.32 -2.48 2.40 2.19 2.56 0.91", "O 87 (In2GaZn) 3.51 3.41 3.32 3.12 3.47 0.54", "In 20 (4 O) 3.52 -260 264 263 279 0.81", "Zn 54 (4 O) 3.59 20.9 25.4 25.9 26.1 0.88", "Zn 65 (5 O, was 4 O) 3.79 13.2 17.2 17.6 17.4 0.88", "In 0 (5 O) 3.85 -191 169 168 180 0.94", "O 150 (In4) 3.88 1.74 2.03 1.98 2.10 0.63", "O 100 (In4) 3.99 2.61 3.10 2.78 3.36 0.56"]}, "run_times": ["r²SCAN ground state, with core levels and field gradients, in VASP, 2 runs (170 to 171 atoms): 493 to 623 s each on 16 vCPUs (Intel Xeon).", "LAK ground state, with core levels and field gradients, in VASP (170 atoms): 535 s on 16 vCPUs (Intel Xeon).", "HSE06 ground state, with core levels and field gradients, in VASP (170 atoms): 3,327 s on 16 vCPUs (Intel Xeon)."]}